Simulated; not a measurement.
{"formula": "La3LuSe6", "space_group": "Pnnm", "property": "relaxed structure and ground state", "method": {"name": "PBE", "program": "VASP 6.6.1", "in_general": "The crystal is relaxed with density functional theory in VASP, a plane-wave PAW code, using PBE, a GGA functional, with spin. DFT starts from a learned potential's guess (PET-MAD or PET-OMat) where that lies near the starting structure, and from the starting structure too where the guess goes far. A few collinear magnetic orders are tried wherever a moment survives, and the relaxation keeps the starting symmetry unless such an order lowers it. All this is at 0 K, for perfectly ordered crystals, without zero-point energy, spin–orbit coupling, a Hubbard U or long-range dispersion forces. VASP gives the energies, forces and stresses, and our own optimiser moves the atoms and the cell, with the stress corrected for the finite cutoff."}, "structure": {"cell": {"a": 14.77, "b": 17.812, "c": 4.192}, "sites": [["La", "4g", 0.2495, 0.1016, 0], ["La", "4g", 0.3184, 0.8499, 0], ["La", "4g", 0.4525, 0.281, 0], ["Lu", "2a", 0, 0, 0], ["Lu", "2c", 0, 0.5, 0], ["Se", "4g", 0.1053, 0.2466, 0], ["Se", "4g", 0.1233, 0.8879, 0], ["Se", "4g", 0.1857, 0.7101, 0], ["Se", "4g", 0.1879, 0.4774, 0], ["Se", "4g", 0.4081, 0.578, 0], ["Se", "4g", 0.4772, 0.1049, 0]], "relaxed_in": "PBE", "starting_structure": "a measured one from the Crystallography Open Database", "before_relaxation": {"space_group": "Pnnm", "cell": {"a": 14.62, "b": 17.574, "c": 4.154}, "sites": [["La", "4g", 0.2483, 0.0998, 0], ["La", "4g", 0.3191, 0.8488, 0], ["La", "4g", 0.4509, 0.2814, 0], ["Lu", "2a", 0, 0, 0], ["Lu", "2c", 0, 0.5, 0], ["Se", "4g", 0.105, 0.2457, 0], ["Se", "4g", 0.1255, 0.8902, 0], ["Se", "4g", 0.1866, 0.7102, 0], ["Se", "4g", 0.1875, 0.4764, 0], ["Se", "4g", 0.4091, 0.5785, 0], ["Se", "4g", 0.4767, 0.1051, 0]]}}, "values": {"volume_Å3_per_atom": 27.57, "density_g_per_cm3": 6.42, "formation_energy_eV_per_atom": -1.989, "band_gap_eV": 0.48, "least_direct_gap_eV": 0.48, "magnetic_order": "none"}, "measured": ["Measured at 193 K: a = 14.620 Å, b = 17.574 Å and c = 4.154 Å (Jin et al., Inorganic Chemistry, 2007; COD 4338937). The relaxed volume is 3.3% larger. In the measured cell, the relaxed fractional coordinates put every atom within 0.06 Å of its measured place."], "notes_on_the_results": {"notes": ["Relaxed La₃LuSe₆: space group Pnnm, 40 atoms in the primitive cell, 27.57 Å³ per atom, 6.42 g/cm³", "Neighbours: La1 has 8 Se at 3.01 to 3.36 Å. La2 has 7 Se at 2.96 to 3.17 Å. La3 has 8 Se at 3.04 to 3.25 Å. Lu1 and Lu2 have 6 Se at 2.70 to 2.86 Å [LuSe₆ octahedron, angles 84 to 96°]. Se1 and Se3 have 5 La at 3.01 to 3.35 Å. Se2 has 1 Lu at 2.70 Å and 3 La (1 at 2.96 and 2 at 3.04 Å). Se4 has 1 Lu at 2.80 Å and 4 La (2 at 3.09 and 2 at 3.18 Å). Se5 and Se6 have 2 Lu at 2.83 to 2.86 Å and 3 La at 3.12 to 3.36 Å.", "Formation energy: −1.989 eV per atom, from double hcp La (space group P6_3/mmc), hcp Lu (space group P6_3/mmc) and trigonal Se (space group P3_121).", "Magnetism: no moments survive from a start with parallel spins.", "Band gap (PBE): 0.48 eV, direct, at Γ."]}, "run_times": {"this_calculation": ["The learned potential PET-MAD, first guess at the structure, which DFT may not use (40 atoms): 10 s on 4 vCPUs (AMD EPYC).", "VASP, PBE single point, 3 runs (40 atoms): from 5.0 min (6 k-points, spin-polarised, light settings) to 19 min (32 k-points) on 32 vCPUs (AMD EPYC), summing to 38 min.", "The learned potential PET-OMat, finite-difference Hessian to precondition DFT's relaxation (40 atoms): 13 s on 4 vCPUs (AMD EPYC).", "VASP, PBE relaxation (40 atoms, 10 k-points, 2 steps): 28 min on 32 vCPUs (AMD EPYC).", "VASP, PBE single point with band energies (40 atoms, 24 k-points, bands at 73 k-points): 1.9 h on 32 vCPUs (AMD EPYC).", "Together these used 95 vCPU-hours."]}}